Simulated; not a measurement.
{"formula": "MoN", "space_group": "P6_3mc", "property": "relaxed structure and formation energy", "method": {"name": "r²SCAN", "program": "dft", "known_error": "On compounds other than oxides and halides in our tests, it missed measured formation enthalpies by 0.06 eV per atom and volumes by 1.6% on average. Its competing phases and elements may have used any of our builds. Put on one zero, their energies agreed within 0.13 meV per atom in nine of ten, but about one magnetic run in fifty ended in another state."}, "notes": ["A learned potential took the relaxation's first steps, and DFT finished it. No distortion of lower symmetry was looked for, except any that an order of spins or orbitals brings, so the crystal may be unstable against one.", "The hull is built from a list of measured and predicted phases of these elements, in the same method. Most of those were relaxed by a learned potential and then loosely by DFT, which in a few left the potential's cell as it was.", "In our tests the cohesive energies of 22 transition metals missed by 0.4 eV per atom on average, and a compound carries its elements' errors in proportion.", "The states at the Fermi level are averaged over about 0.1 eV.", "A label such as Mo1 counts that element's sites, in the structure's order.", "The formation energy is relative to bcc Mo and N₂ molecules."], "values": {"formation_energy_eV_per_atom": -0.512, "energy_above_hull_meV_per_atom": 33, "cohesive_energy_eV_per_atom": 5.72, "band_gap_eV": 0.0, "states_at_fermi_level_per_eV_per_atom": 0.34, "unenhanced_sommerfeld_coefficient_mJ_per_K2_per_mol_of_atoms": 0.8, "density_g_per_cm3": 9.09, "volume_Å3_per_atom": 10.04, "magnetic_order": "none", "dimensions_of_bonding": 3, "is_polar": true, "nearest_neighbours_Å": {"Mo–N": 2.13}, "neighbours": {"Mo1": "6 N (3 at 2.13 and 3 at 2.22 Å) and 8 Mo (2 at 2.82 and 6 at 2.87 Å) [MoN₆ octahedron, angles 80 to 97°]", "Mo2": "6 N at 2.15 to 2.21 Å and 8 Mo at 2.62 to 3.11 Å [MoN₆ octahedron, angles 81 to 105°]", "N1": "6 Mo (3 at 2.17 and 3 at 2.20 Å)", "N2": "6 Mo at 2.13 to 2.22 Å"}, "lowest_mixture_of_other_formulas": [{"formula": "Mo5N6", "space_group": "P6_3/mcm", "share_of_atoms": 0.917, "formation_energy_eV_per_atom": -0.595, "structure_is_by_analogy": true}, {"formula": "Mo", "share_of_atoms": 0.083}], "energy_above_that_mixture_meV_per_atom": 33}, "measured": ["Measured at an unlisted temperature: a = 5.737 Å and c = 5.619 Å (Bull et al., Journal of Solid State Chemistry 177, 1488, 2004; COD 1532798). The relaxed volume is 0.3% larger. In the measured cell, the relaxed fractional coordinates put every atom within 0.03 Å of its measured place.", "The measured bulk modulus is about 335 GPa, by x-ray diffraction under pressure, on a powder (Wang et al., Scientific Reports, 2015).", "The measured isotropic shear modulus is 190 GPa, by ultrasonic measurements, on a polycrystal (Zou et al., Inorganic Chemistry, 2021).", "The measured hardness is about 30 GPa, a Vickers hardness, under 0.245 and 0.49 N, by indentation, on a single crystal (Wang et al., Scientific Reports, 2015).", "The measured superconducting critical temperature is 13.8 K, by magnetic susceptibility, on a powder (Wang et al., Scientific Reports, 2015).", "Measured: band gap 0 eV (hexagonal, ordered, a metal, no gap).", "Measured on MoN (hexagonal): density 9.18 g/cm³ (theoretical density).", "Measured on MoN (hexagonal): density 9.18 g/cm³ (theoretical (full) density).", "Measured on MoN (phase not stated): formation enthalpy -70 kJ/mol.", "Measured on MoN (phase not stated): formation enthalpy -0.363 eV/atom.", "Measured: volume 10.01 Å³/atom (diffraction)."], "structure": {"cell": {"a": 5.737, "c": 5.638}, "sites": [["Mo", "2a", 0, 0, 0], ["Mo", "6c", 0.4858, 0.5142, 0.0066], ["N", "2b", "1/3", "2/3", 0.7313], ["N", "6c", 0.1665, 0.8335, 0.263]], "relaxed_in": "r²SCAN", "before_relaxation": {"source": "a measured one from the Crystallography Open Database", "space_group": "P6_3mc", "cell": {"a": 5.737, "c": 5.619}, "sites": [["Mo", "2a", 0, 0, 0], ["Mo", "6c", 0.4885, 0.5115, 0], ["N", "2b", "1/3", "2/3", 0.73], ["N", "6c", 0.1676, 0.8324, 0.2575]]}}, "notes_on_the_results": {"notes": ["Through its 6 N, each Mo shares faces with 2 Mo, edges with 6 Mo, and corners with 12 Mo (Mo–N–Mo 132 to 138°).", "Another structure of this formula, one from the Materials Project in space group P6_3/mmc, lies 14 meV per atom above the crystal.", "The relaxed crystal is itself among the listed phases, one from the Materials Project, and the Materials Project or the COD lists a sample in its space group.", "No lower state came from starting with parallel spins."]}, "run_times": {"relaxation_and_ground_state": ["r²SCAN single point, 4 runs (16 atoms): from 6 s (252 k-points, light settings) to 25 s (252 k-points, spin-polarised, light settings) on 4 vCPUs, summing to 58 s.", "r²SCAN relaxation (16 atoms, 7×7×7 k-mesh, 8 steps): 8 s on 16 vCPUs (AMD EPYC 9R45).", "r²SCAN relaxation (16 atoms, 9×9×9 k-mesh, 8 steps): 49 s on 4 vCPUs (Intel Xeon 6975P-C).", "r²SCAN single point with band energies (16 atoms, 7×7×7 k-mesh, bands at 133 k-points): 87 s on 4 vCPUs (Intel Xeon).", "Together these used 15 vCPU-minutes."]}}